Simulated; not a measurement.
{"formula": "Sc3TlC", "space_group": "Pm-3m", "property": "relaxed structure and formation energy", "method": {"name": "r²SCAN", "program": "our DFT code", "known_error": "On alloys and other crystals with few anions or none in our tests, it missed measured formation enthalpies by 0.05 eV per atom and volumes by 1.5% on average. Its competing phases and elements may have used one too. Put on one zero, their energies agreed within 0.13 meV per atom in nine of ten, but about one magnetic run in fifty ended in another state."}, "notes": ["A learned potential took the relaxation's first steps, and DFT finished it. No distortion of lower symmetry was looked for, except any that an order of spins or orbitals brings, so the crystal may be unstable against one.", "The values with spin–orbit coupling rest on a further run, with no atom moved. All the others leave it out. In our tests on six compounds, our DFT code and VASP differed by 0.01 eV per atom on average in the coupling's effect on the formation energy.", "The hull is built from a list of measured and predicted phases of these elements, in the same method. Most of those were relaxed by a learned potential and then loosely by DFT, which in a few left the potential's cell as it was.", "In our tests the cohesive energies of 22 transition metals missed by 0.4 eV per atom on average, and a compound carries its elements' errors in proportion.", "Without spin–orbit coupling, which lowers free atoms of Tl, Pb, Bi and Po, the cohesive energy is too high.", "Our list of phases has no other structure of this formula, so none was compared."], "caution": "Some of these results are doubtful; see the notes after them.", "structure": {"cell": {"a": 4.536}, "sites": [["Sc", "3c", 0, 0.5, 0.5], ["Tl", "1a", 0, 0, 0], ["C", "1b", 0.5, 0.5, 0.5]], "relaxed_in": "r²SCAN", "before_relaxation": {"source": "a calculated one from the Materials Project", "space_group": "Pm-3m", "cell": {"a": 4.544}, "sites": [["Sc", "3c", 0, 0.5, 0.5], ["Tl", "1a", 0, 0, 0], ["C", "1b", 0.5, 0.5, 0.5]]}}, "values": {"formation_energy_eV_per_atom": -0.759, "energy_above_hull_meV_per_atom": 0, "cohesive_energy_eV_per_atom": 5.12, "band_gap_eV": 0.0, "states_at_fermi_level_per_eV_per_atom": 0.06, "unenhanced_sommerfeld_coefficient_mJ_per_K2_per_mol_of_atoms": 0.14, "density_g_per_cm3": 6.25, "volume_Å3_per_atom": 18.67, "magnetic_order": "none", "formation_energy_with_spin_orbit_eV_per_atom": -0.783, "band_gap_with_spin_orbit_eV": 0.0, "states_at_fermi_level_with_spin_orbit_per_eV_per_atom": 0.07, "dimensions_of_bonding": 3, "is_polar": false, "nearest_neighbours_Å": {"Sc–C": 2.27, "Sc–Tl": 3.21}, "neighbours": {"Sc": "2 C at 2.27 Å (180° apart), 8 Sc at 3.21 Å and 4 Tl at 3.21 Å", "Tl": "12 Sc at 3.21 Å [cuboctahedron]", "C": "6 Sc at 2.27 Å [CSc₆ octahedron]"}, "lowest_mixture_of_other_formulas": [{"formula": "Sc9Tl3C2", "space_group": "P-3m1", "share_of_atoms": 0.646, "formation_energy_eV_per_atom": -0.617, "structure_is_from": "Alexandria"}, {"formula": "Sc2TlC", "space_group": "P6_3/mmc", "share_of_atoms": 0.246, "formation_energy_eV_per_atom": -0.637, "structure_is_from": "the Materials Project"}, {"formula": "Sc4C3", "space_group": "I-43d", "share_of_atoms": 0.108, "formation_energy_eV_per_atom": -0.641, "structure_is_from": "the Materials Project"}], "energy_above_that_mixture_meV_per_atom": -134}, "notes_on_the_results": {"notes": ["The states at the Fermi level are averaged over about 0.1 eV. Its bands overlap so little that this average may be what gives it most of them, so they and the Sommerfeld coefficient are only rough.", "The formation energy is relative to hcp Sc (ferromagnetic in r²SCAN, unlike the real metal; the moments lower it by about 40 meV per atom), hcp Tl and graphite.", "The relaxed crystal is itself among the listed phases, one from the Materials Project, and the Materials Project or the COD lists a sample in its space group.", "No lower state came from starting with parallel spins.", "It has no gap, as the valence and conduction bands overlap, by at least 0.12 eV.", "With spin–orbit coupling it has no gap, as the valence and conduction bands overlap by at least 0.07 eV. Without it there is none, as they overlap by at least 0.12 eV. The two overlaps come from different k-points, so a change in them needn't all be the coupling's.", "Its bands, in r²SCAN, touch or overlap only slightly, and that functional can close a real gap."]}, "run_times": {"relaxation_and_ground_state": ["Our DFT code, r²SCAN single point, 5 runs (5 atoms): from 4 s (11×11×11 k-mesh) to 7 s (500 k-points, spin-polarised, light settings) on 4 vCPUs (AMD EPYC), summing to 26 s.", "Our DFT code, r²SCAN relaxation (5 atoms, 500 k-points, 4 steps): 7 s on 4 vCPUs (AMD EPYC).", "Our DFT code, r²SCAN single point with band energies, 4 runs (5 atoms, 500 k-points): from 5 s (bands at 15 k-points) to 10 s (bands at 289 k-points) on 4 vCPUs (AMD EPYC), summing to 27 s.", "Our DFT code, r²SCAN single point with density of states (5 atoms, 256 k-points, 2,048-point k-mesh for the density of states): 5 s on 4 vCPUs (AMD EPYC).", "Our DFT code, r²SCAN+SOC single point with density of states (5 atoms, 256 k-points, 2,048-point k-mesh for the density of states): 7 s on 16 vCPUs (AMD EPYC).", "Our DFT code, r²SCAN+SOC single point with band energies (5 atoms, 256 k-points, bands at 10 k-points): 10 s on 4 vCPUs (AMD EPYC).", "Together these used 6.9 vCPU-minutes."]}}